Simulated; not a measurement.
{"formula": "GaAl4P5", "space_group": "Imm2", "property": "point defect", "of": {"defect": "Ga on Al's site", "site": ["Al", "4d", 0, 0.4002, 0]}, "method": {"name": "r²SCAN supercell at one k-point, searched from several starting structures in PBEsol, corrected for its size, and set against HSE06's band edges", "program": "VASP 6.6.1, with our DFT code for the band edges and the permittivity, and pydefect 0.10.1 for the correction", "known_error": "This sort of defect wasn't checked systematically, but donors' levels deeper than 0.1 eV were 0.4 eV from measured ones on average, and anion vacancies' 0.6 eV; formation energies were 0.5 eV off for Schottky and Frenkel pairs, nearly all in halides, and a like calculation of neutral oxygen vacancies was 0.8 eV off."}, "notes": ["An electron that might trap itself beside it wasn't sought. Only the nearest neighbours are listed, so longer bonds may be left out.", "The remaining notes are on the crystal's structure and ground state.", "The gap in r²SCAN is typically 20 to 30% too narrow, by our tests."], "caution": "Some of these results are doubtful; see the notes after them.", "values": {"host_band_gap_eV": 2.27, "stable_charges": [0], "transition_levels": [], "formation_energy_with_fermi_level_at_valence_band_top_eV": {"0": 0.02}, "formation_energy_with_fermi_level_in_mid_gap_eV": 0.02, "growth_for_these_energies": {"favours_the_defect": "most", "chemical_potentials_from_elements_at_0_K_eV": {"Ga": 0.0, "Al": -0.44}, "in_equilibrium_with": ["solid GaP from the Materials Project"]}}, "structure": {"cell": {"a": 3.873, "b": 19.354, "c": 5.471}, "sites": [["Ga", "2a", 0, 0, 0], ["Al", "4d", 0, 0.1998, 0.0002], ["Al", "4d", 0, 0.4002, 0], ["P", "2b", 0, 0.5, 0.7497], ["P", "4d", 0, 0.0999, 0.7497], ["P", "4d", 0, 0.3, 0.7502]], "relaxed_in": "r²SCAN", "starting_structure": "a guess, made by putting other elements into another crystal's structure, and relaxing or resizing it with learned potentials"}, "ground_state": {"method": "r²SCAN", "program": "our DFT code", "energy_above_hull_meV_per_atom": 2, "magnetic_order": "none"}, "notes_on_the_results": {"notes": ["Charges from +2 to −2 were calculated, in a supercell of 50 atoms whose images lie 9.5 Å apart. There, at one mean-value k-point, away from Γ, VASP relaxed 14 defect structures with PBEsol, and then, with r²SCAN, the best at each charge that the defect held. A relaxation stops, often at its first step in the second functional, once it is predicted to gain under 4 meV more in the first or 8 meV in the second, and that gain is counted. One that runs out of steps may have up to 50 meV left. The size correction (after Kumagai and Oba) uses a static permittivity of 9.9. Of two sites it is on the one that is lowest at a charge of 0, by 0.01 eV in PBEsol. Its other charges were started only there, and on another site its levels may differ.", "Aligned by the mean electrostatic potential, HSE06's valence-band top lies 0.31 eV below r²SCAN's, and its conduction-band bottom 0.05 eV above r²SCAN's, whose gap is 1.91 eV with the supercell's settings. Unless it is said below, a deep level stays put while those edges move, so its depth changes by that edge's shift.", "The defect is neutral at every Fermi level, with no level in the gap.", "At a charge of 0, it has 4 P at 2.38 Å, where Al had 4 P at 2.37 Å.", "These energies put the crystal 2 meV per atom above its competing phases of other formulas, which is within the functional's error, so it is taken as level with them, which narrows the chemical potentials' range or fixes them.", "With the Fermi level at the valence-band top, the formation energy is 1.50 eV at a charge of +2. By these runs that charge is never stable, and in a larger cell the defect may not keep it."]}, "run_times": {"this_property": ["Our DFT code, r²SCAN single point (10 atoms, 48 k-points): 7 s on 4 vCPUs (AMD EPYC).", "Our DFT code, HSE06 single point with band energies (10 atoms, 64 k-points, bands at 2 k-points): 63 s on 16 vCPUs (AMD EPYC).", "Our DFT code, r²SCAN single point with band energies (10 atoms, 144 k-points, bands at 4 k-points): 11 s on 4 vCPUs (AMD EPYC).", "Our DFT code, r²SCAN DFPT Γ-point phonons, permittivity and Born charges with their ground state (10 atoms, 80 k-points, further k-points of its own for the field's response): 35 s on 16 vCPUs (AMD EPYC).", "pydefect, finite-size charge corrections, 13 runs: 2 to 3 s each on 4 vCPUs, summing to 27 s.", "Its runs, timed or not, include those on the perfect crystal, and any on an element, but not those behind its hull of competing phases."]}}